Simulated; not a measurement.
{"formula": "ZrSnSeS3", "space_group": "Pmn2_1", "property": "lattice thermal conductivity", "of": {"temperature_K": 600}, "method": {"name": "the phonons' Boltzmann equation with three-phonon, four-phonon and isotope scattering, and wave-like tunnelling between branches, on forces from r²SCAN+rVV10", "program": "The DFT code, phono3py 4.13 and FourPhonon 1.3, with our own scripts for the force constants", "known_error": "In our tests near 300 K, some in PBEsol, crystals that were too anharmonic for this method or had imaginary modes came out at 0.3 to 4 times the measured value."}, "notes": ["Se and S are ordered here on sites with like surroundings, over which a real sample may mix them at random. The conductivity is the ordered model's. Scattering by disorder is left out, so the disordered alloy's may be several times lower, above all where it mixes unlike masses.", "Wavevectors q are in the reciprocal axes of the conventional cell.", "The values leave out spin–orbit coupling."], "caution": "Some of these results are doubtful; see the notes after them.", "values": {"conductivity_W_per_m_K": null}, "structure": {"cell": {"a": 3.7, "b": 6.507, "c": 12.041}, "sites": [["Zr", "2a", 0, 0.0716, 0], ["Sn", "2a", 0, 0.4187, 0.4822], ["Se", "2a", 0, 0.4083, 0.8558], ["S", "2a", 0, 0.0767, 0.3732], ["S", "2a", 0, 0.7301, 0.1083], ["S", "2a", 0, 0.7543, 0.6104]], "relaxed_in": "r²SCAN+rVV10", "starting_structure": "a calculated one from the Open Quantum Materials Database"}, "ground_state": {"method": "r²SCAN+rVV10", "program": "dft", "energy_above_hull_meV_per_atom": 79, "magnetic_order": "none"}, "notes_on_the_results": {"notes": ["The conductivity isn't settled, since at 600 K the calculated widths of its phonons are on average 12.7% of their frequencies, and we trust this perturbation theory only up to 8%. The fitted force constants give no imaginary phonon.", "The solution itself came to 1.45 W/(m K), as a mean over directions. That and the figures below may be far off, and count as no values. In our tests, crystals that were too anharmonic mostly came out at 0.4 to 0.9 times their measured conductivities, but CuI at 4 times. The force constants were fitted to the forces in 118 randomly displaced supercells, with Born charges found by perturbation theory with r²SCAN.", "By direction, the solution came to 2.30 W/(m K) along a, 1.54 along b and 0.51 along c. The lowest isn't settled, since much of it is tunnelling between modes, which this method overestimates across weakly bound layers or chains.", "The heat capacity is 1.68 MJ/(m³ K). In displacements as large as classical thermal motion's, the cubic forces are 26% of the harmonic ones. The strongest bonds set that figure, which says little of a loosely held atom. Over all the modes, most of which carry little heat, the phonons' widths are on average 12.7% of their frequencies. Four-phonon collisions make 19% of the scattering of those that carry the heat.", "Half of the heat is carried by phonons below 38 cm⁻¹, and nine tenths below 98, in a spectrum that reaches 338. Half is carried by free paths of over 15 nm, in modes that hold 1.0% of the heat capacity. Half is carried by phonons that are faster than 2.7 km/s, and half by those that live longer than 5.2 ps. These medians follow whichever modes still carry the heat, so more scattering can raise them.", "By frequency, in steps of 20 cm⁻¹ from zero, the shares of the heat are 15, 39, 11, 15, 9, 3 and 1%, with 5% above 140. By branch, counted from the lowest at each wavevector, the first 6 carry 15, 15, 8, 14, 9 and 4%, and the other 30 together 34%.", "These are the 8 modes with the largest shares of the heat on this mesh of 765 wavevectors, each with its number of equivalent wavevectors, its frequency, speed and lifetime, and their joint share: branch 4 at q = (0, 1/9, 1/5), ×4, 29 cm⁻¹, 4.4 km/s, 14 ps, 2.8%; branch 4 at q = (1/17, 0, 1/5), ×4, 31 cm⁻¹, 5.1 km/s, 11 ps, 2.8%; branch 4 at q = (1/17, 1/9, 1/5), ×8, 39 cm⁻¹, 4.3 km/s, 7.4 ps, 2.5%; branch 3 at q = (0, 1/9, 0), ×2, 27 cm⁻¹, 4.7 km/s, 16 ps, 2.2%; branch 4 at q = (1/17, 0, 0), ×2, 30 cm⁻¹, 5.2 km/s, 12 ps, 1.8%; branch 2 at q = (1/17, 0, 0), ×2, 15 cm⁻¹, 2.8 km/s, 40 ps, 1.7%; branch 2 at q = (1/17, 1/9, 1/5), ×8, 25 cm⁻¹, 2.8 km/s, 12 ps, 1.7%; branch 4 at q = (1/17, 1/9, 0), ×4, 38 cm⁻¹, 4.6 km/s, 7.7 ps, 1.7%. The modes nearest Γ also stand for the longer waves that the mesh misses, so their shares, and those of the lowest frequencies, depend on the mesh. The four-phonon rates are sampled at random, so the lifetime and share of a mode that is scattered mostly that way can be far off.", "It would be 24% higher without four-phonon scattering, the same with one isotope of each element, and 2% lower by relaxation times, which treat every collision as resisting the flow. Tunnelling between modes gives 18% of it, or 0.26 W/(m K), which is left out of the shares of the heat above. Our own correction for the longest sound waves, which phono3py's mesh samples poorly, gives 9% of the conductivity. In grains of 100 nm, whose walls scatter every phonon, it is 1.21 W/(m K), or 83% as much. That includes 0.26 W/(m K) of tunnelling, which was calculated again with the walls' scattering added to the modes' widths. Of the heat in those grains, tunnelling aside, half is carried below 44 cm⁻¹ and nine tenths below 105, and the lowest three branches carry 34%. Tunnelling isn't calculated again for the mean values without four-phonon scattering and with one isotope of each element, but is held at 0.26 W/(m K).", "By the fitted force constants, the lowest optical mode at Γ is 22 cm⁻¹, moving the atoms mostly along b, with 34% of its kinetic energy on Sn, 24% on Zr, 23% on S and 19% on Se; and the lowest mode of the waves that double the cell, at q = (0, 0, 1/2), is 16 cm⁻¹, moving the atoms mostly along b, with 33% of its kinetic energy on Sn, 25% on Zr, 23% on S and 19% on Se. Under 40 cm⁻¹ the fit can be off by tens of cm⁻¹, and can hide a weak instability. A mode can be low because its atoms are heavy, so these shares needn't show which atom is held most loosely.", "At 600 K its phonons are strongly damped. Heat then also shifts their frequencies, which is left out, and can change the value by a third or more.", "A separate calculation of its harmonic spectrum, by frozen waves, found no imaginary mode at its own wavevectors.", "The remaining notes are on the crystal's structure and ground state.", "In r²SCAN+rVV10, a gap as narrow as this crystal's is often half the real one, or less."]}, "run_times": {"this_property": ["Drawing of randomly displaced supercells: 1 s on 4 vCPUs (AMD EPYC).", "r²SCAN+rVV10 single point, 122 runs: from 9 s (36 atoms, 24 k-points) to 93 s (60 atoms, 14 k-points) on 16 vCPUs, summing to 44 min.", "r²SCAN DFPT permittivity and Born charges with their ground state (12 atoms, 80 k-points, 416-point k-mesh for the density and further k-points of its own for the field's response): 82 s on 16 vCPUs (AMD EPYC).", "phono3py and FourPhonon, phonon Boltzmann transport with three-phonon scattering and randomly sampled four-phonon processes, after a fit of force constants to given forces (12 atoms, 765 three-phonon q-points): 3.1 min on 16 vCPUs (AMD EPYC).", "Together these used 13 vCPU-hours."]}}